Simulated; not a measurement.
{"title": "Selective deposition: a molecule's loss from a full layer of BuSH [butanethiol] on bare Ir(111), by heat", "notation": "A star marks what is bound to the surface. Where an atom or a bond is called the face's, it may be the layer's.", "scope": "Only a few sorts of loss were searched, and “the by-product” is whatever leaves the layer. The molecule's going back as it came isn't among them. What a scission leaves on the metal wasn't followed further. No other isomer of what leaves was searched.", "series": [{"series": "Selective deposition: a molecule's loss from a layer of BuSH [butanethiol] on each surface, by heat", "what_changes": "the surface"}, {"series": "Selective deposition: a molecule's loss from a layer of each inhibitor on bare Ir(111), by heat", "what_changes": "the inhibitor"}], "method": {"slab": "The slab was cut from the bulk crystal, with 4 atomic layers. The lowest 2 are held at the bulk's places. Its pattern was then repeated in a wider cell. It carries a layer of C₄H₉S from BuSH, held by S–Ir bonds (BuSH → C₄H₉S* + ½ H₂), with 9 in the cell, or 5.7 per nm². Learned potentials proposed that packing, and it's full by our own criterion. For each sort of loss up to three molecules were tried, from the half that the potential finds better held (or the nearest pairs, for a disulfide), and the easiest is given. A weaker one may go sooner, and the last ones later. For this record DFT relaxed all but the 50 held atoms of the slab's 226 (Ir₁₀₀C₃₆H₈₁S₉), in a periodic cell of 13.55 by 13.55 Å at 120° (1.59 nm²) that is 30 Å high.", "dft": "Plane-wave PAW DFT, with a cutoff of 570 eV (around which the plane waves fade out), a 2×2 mesh of k-points shifted from Γ by 0.5 and 0.5 of a step, Gaussian smearing of 0.2 eV and a dipole correction. Each gas is one molecule in a box, at the same cutoff. Structures were converged on r²SCAN+rVV10's own forces, to 0.03 eV/Å unless a doubt says otherwise, by our optimiser, in which a learned potential only chooses the next point. Each energy is then a single point with a search for lower electronic states, magnetic ones included. The values in optB88-vdW, rev-vdW-DF2 and RPBE are such single points on r²SCAN+rVV10's structures, and not those methods' own minima or saddles. RPBE has no dispersion term, so can put a state that dispersion binds, as it does a large adsorbed molecule, far too high.", "search_for_reactions": "The sorts of reaction were chosen by rule, from the molecule's groups and the face's sites. Each was searched with the potential PET-MAD (PET-MAD-S 1.6, learned from r²SCAN without spin), with D3(BJ) added, from many conformers at a few sites of each kind, by climbing from half-made bonds and by driving them. DFT followed the likeliest paths of the likeliest sorts, going by their tops and by how firmly their products are held. A product is its own path's, and a lower one may lie at another site. A saddle has a negative curvature in DFT, and was followed down on both sides. No barrier was searched for between the layer and a path's own start. A lower path, or another reaction altogether, may exist.", "warnings": "The optimiser's points go through the program's interface for dynamics, which can warn of a trajectory's energy whenever the search jumps to an unrelated structure. A real change of electronic state at a given structure shows against its single point, and is then listed as a doubt.", "states": "All of these are r²SCAN+rVV10's, unless a key names another method. An atom's number is its place in the cell, and a bonded neighbour is any atom within about 1.3 times the sum of the covalent radii, which at a saddle can be a mere contact. Energies count from the surface before the step, with any arriving gas far away. An imaginary wavenumber is from DFT's curvature along a direction that the optimiser's model gave, so its size is a lower limit. Atoms' moments are Hirshfeld's. The dipole is the whole cell's, and is positive where its positive end is on top. Lists of vibrations hold the other atoms still, and so can give a smaller imaginary one. Positions are those of the molecule and the atoms that hold it, with the vacuum along +z."}, "known_errors": ["This method's transition states missed our check against measurements: r²SCAN+rVV10 put 18 of 19, mostly of small molecules on silicon and metals, lower against the gas than experiments do, and was off by 0.38 eV on average (76% of their mean size, or 3.7 decades in a rate at 250 °C), and rev-vdW-DF2 by 0.30 eV (59%). A second check judged r²SCAN+rVV10's mean errors by pass marks that we fixed beforehand. Its measurements are mostly of small molecules, and its desorptions mostly of weakly bound ones, near 200 K. The 55 free-energy barriers to desorption from metals were 22% off, mostly too high, which passes, but is no better than guessing one value for all (rev-vdW-DF2 was 30% off, mostly too low, and misses). Without Au and Ag r²SCAN+rVV10's error is 32%, which would miss. The 31 on bare oxides and graphite were 18% off, which passes (rev-vdW-DF2 was 29% off, and misses). The 20 prefactors of desorption were 1.5 decades off, mostly too high, which only just passes, but is no better than guessing one value for all. The 16 free-energy barriers to a first reaction on metals were 26% off, mostly too low, which misses (rev-vdW-DF2 was 26% off, mostly too low, and misses). The 14 free-energy barriers to a layer's decomposition on metals were 51% off, mostly too high, which misses, and is no better than guessing one value for all (rev-vdW-DF2 was 50% off, and misses). The worst was four times too high, in a perfect layer that left its fragments no free site, and 3 more layers gave no value. The 10 chances that a precursor reacts at a collision were 4.2 decades off, too high in 8, which misses, and is no better than guessing one value for all (rev-vdW-DF2 was 4.0 decades off, too high in 8, and misses). About half of those references are our estimates from the dose that saturates a face, whereas the calculation is for its best site. The 12 chances that H₂ or CH₄ reacts at a collision with a metal were 1.6 decades off, too high in 12, which passes (rev-vdW-DF2 was 1.0 decades off, too high in 10, and passes). The 43 full layers' densities were 27% off, which misses. On metals the outcome was right for 42 of 43 molecules that react on heating, and 18 of 27 that leave whole, which misses. Another 5 of its slowest cases hadn't ended. No rate was checked for a precursor of Mo, Ru or Hf, on a native oxide, or for any precursor on a layer.", "Outside the rates, energies are electronic ones, extrapolated to no smearing, with no zero-point, thermal or entropy terms and no spin–orbit coupling. They hold for this slab and coverage, and the slab's size wasn't varied for this case.", "The layer is one small, perfect patch, and its neighbours' rearranging adds noise to every energy. A molecule beside a gap, a step or an earlier loss may go much sooner. One that has made further bonds to the face or to its neighbours, which this layer leaves out, may go much later.", "These are calculated steps on ideal slabs, and no forecast of whether or where a film grows, even where the methods agree. A rule that we built on such steps called 22 of 50 published cases of selective deposition rightly (44%), where always saying “no selectivity” gets 25."], "doubts": ["Some of these results are doubtful; see the notes after them."], "reactions": [{"sort": "S–C scission", "equation": "C₄H₉S* → C₄H₉* + S*", "reacting_bonds": {"where_the_path's_search_began": "with the C brought to an Ir atom bonded to nine Ir, for the first molecule that was tried", "bonds_to_break": ["S175–C174"], "pairs_that_the_search_drew_together": ["C174–Ir87"]}, "outcome": "One saddle was found on the path.", "values": [{"quantity": "energy of the highest saddle, from the surface before it", "eV": {"r²SCAN+rVV10": 0.66, "optB88-vdW": 0.7, "rev-vdW-DF2": 0.66, "RPBE": 0.93}, "agreement": "The slab's 3 methods with dispersion agree on the sign, and span 0.04 eV, or 6% of r²SCAN+rVV10's value. RPBE, without dispersion, has the same sign as r²SCAN+rVV10."}, {"quantity": "reaction energy with all the products on the surface, from the surface before it", "eV": {"optB88-vdW": 0.1, "rev-vdW-DF2": 0.13, "RPBE": 0.49}}], "states": [{"state": "the path's start", "is": "a minimum", "energy_eV": 0.21, "lengths_Å": {"S175–C174": 1.9, "C174–Ir87": 3.17}, "other_bonds_since_the_reactants": "Ir87–S175 formed"}, {"state": "the saddle", "is": "a saddle", "energy_eV": 0.66, "lengths_Å": {"S175–C174": 2.32, "C174–Ir87": 2.65}, "imaginary_wavenumber_per_cm": 188, "bonded_neighbours_Å": {"Ir87": "S175 2.32, 9 Ir at 2.67 to 2.87", "C174": "H184 1.08, H183 1.09, C173 1.51", "S175": "Ir92 2.26, Ir88 2.30, Ir87 2.32"}, "bader_charges_e": {"Ir87": 0.07, "C174": -0.12, "S175": -0.25}, "work_function_eV": 3.22, "dipole_e_Å": 2.11}, {"state": "the path's end", "is": "a minimum", "lengths_Å": {"S175–C174": 2.79, "C174–Ir87": 2.17}, "bonded_neighbours_Å": {"Ir87": "C174 2.17, S175 2.31, Ir82 2.66, Ir86 2.72, Ir91 2.77, Ir83 2.77, Ir88 2.82, Ir92 2.89, Ir57 3.06", "C174": "H183 1.09, H184 1.09, C173 1.53, Ir87 2.17", "S175": "Ir92 2.22, Ir88 2.27, Ir87 2.31"}, "bader_charges_e": {"Ir87": 0.18, "C174": -0.1, "S175": -0.28}, "work_function_eV": 3.33, "dipole_e_Å": 2.02, "other_bonds_since_the_reactants": "Ir87–S175 formed, and Ir62–Ir87 parted"}], "vibrations_at_its_top": {"method": "r²SCAN+rVV10, harmonic, with imaginary wavenumbers written as negative", "moving_atoms": "CH2IrS", "zero_point_energy_less_the_reactants_eV": -0.05, "wavenumbers_per_cm": [3176, 3083, 1417, 1071, 1009, 757, 605, 389, 298, 274, 244, 206, 134, 131, -141]}, "positions_Å": {"the saddle": "Ir87 -0.04 10.94 12.76; Ir88 1.35 13.29 12.57; Ir92 2.74 10.93 12.62; C173 -0.28 11.59 16.60; C174 -0.26 10.70 15.39; S175 1.49 11.77 14.30; H183 -1.24 10.52 14.96; H184 0.29 9.77 15.52", "the path's end": "Ir87 -0.09 10.93 13.16; Ir88 1.35 13.28 12.56; Ir92 2.74 10.93 12.61; C173 -0.50 11.52 16.36; C174 -0.57 10.49 15.23; S175 1.67 11.87 14.31; H183 -1.56 10.04 15.19; H184 0.13 9.68 15.45"}}, {"sort": "loss of an alkene", "equation": "C₄H₉S* → C₄H₈ + SH*", "reacting_bonds": {"where_the_path's_search_began": "with a hydrogen going to an S atom bonded to one C and two Ir, for the first molecule that was tried", "bonds_to_form": ["H181–S175"], "bonds_to_break": ["S175–C174", "C173–H181"]}, "outcome": "One saddle was found on the path.", "doubts": ["Some of these results are doubtful; see the notes after them."], "values": [{"quantity": "energy of the highest saddle, from the surface before it", "eV": {"r²SCAN+rVV10": 1.59, "optB88-vdW": 1.56, "rev-vdW-DF2": 1.55, "RPBE": 1.65}, "agreement": "The slab's 3 methods with dispersion agree on the sign, and span 0.04 eV, or 3% of r²SCAN+rVV10's value. RPBE, without dispersion, has the same sign as r²SCAN+rVV10."}, {"quantity": "reaction energy with all the products on the surface, from the surface before it", "eV": {"r²SCAN+rVV10": 0.92, "optB88-vdW": 0.77, "rev-vdW-DF2": 0.84, "RPBE": 0.4}, "agreement": "The slab's 3 methods with dispersion agree on the sign, and span 0.15 eV, or 16% of r²SCAN+rVV10's value. RPBE, without dispersion, has the same sign as r²SCAN+rVV10."}, {"quantity": "reaction energy with the by-product in the gas, from the surface before it", "eV": {"r²SCAN+rVV10": 1.39, "optB88-vdW": 1.42, "rev-vdW-DF2": 1.28, "RPBE": -0.17}, "agreement": "The slab's 3 methods with dispersion agree on the sign, and span 0.14 eV, or 10% of r²SCAN+rVV10's value. RPBE, without dispersion, has the opposite sign to r²SCAN+rVV10."}, {"quantity": "desorption energy of the by-product, which includes the surface's relaxation afterwards, with no barrier searched for", "eV": {"r²SCAN+rVV10": 0.47, "optB88-vdW": 0.65, "rev-vdW-DF2": 0.44, "RPBE": -0.57}, "agreement": "The slab's 3 methods with dispersion agree on the sign, and span 0.21 eV, or 45% of r²SCAN+rVV10's value. RPBE, without dispersion, has the opposite sign to r²SCAN+rVV10."}], "states": [{"state": "the saddle", "is": "a saddle", "energy_eV": 1.59, "lengths_Å": {"H181–S175": 1.61, "S175–C174": 3.46, "C173–H181": 1.37}, "angles_deg": {"C174–S175–H181": 23, "C173–H181–S175": 175}, "imaginary_wavenumber_per_cm": 678, "bonded_neighbours_Å": {"C173": "H182 1.09, H181 1.37, C174 1.37, C172 1.51", "C174": "H184 1.08, H183 1.08, C173 1.37", "S175": "H181 1.61, Ir92 2.27, Ir87 2.30, Ir88 2.36", "H181": "C173 1.37, S175 1.61"}, "bader_charges_e": {"C173": -0.08, "C174": -0.05, "S175": -0.37, "H181": 0.17}, "moments_muB": {"cell": 0.26, "C173": -0.01, "C174": 0.16, "S175": 0.0, "H181": 0.02}, "work_function_eV": 3.19, "dipole_e_Å": 2.15, "other_bonds_since_the_reactants": "Ir87–S175 formed"}, {"state": "the path's end", "is": "a minimum", "energy_eV": 0.92, "lengths_Å": {"H181–S175": 1.36, "S175–C174": 3.22, "C173–H181": 3.58}, "bonded_neighbours_Å": {"C173": "H182 1.09, C174 1.33, C172 1.49", "C174": "H184 1.09, H183 1.09, C173 1.33", "S175": "H181 1.36, Ir92 2.33, Ir87 2.35", "H181": "S175 1.36"}, "bader_charges_e": {"C173": -0.04, "C174": -0.05, "S175": -0.15, "H181": -0.04}, "work_function_eV": 3.25, "dipole_e_Å": 2.09, "other_bonds_since_the_reactants": "Ir87–S175 formed, and Ir88–S175 parted"}, {"state": "the surface after the step", "is": "a minimum", "lengths_Å": {"H181–S175": 1.36}, "bonded_neighbours_Å": {"S175": "H181 1.36, Ir87 2.35, Ir92 2.36", "H181": "S175 1.36"}, "bader_charges_e": {"S175": -0.17, "H181": -0.04}, "work_function_eV": 3.26, "dipole_e_Å": 2.09, "other_bonds_since_the_reactants": "Ir87–S175 formed, and Ir88–S175 parted"}], "notes_on_the_results": {"doubts": ["The single point of the saddle has a force of 0.25 eV/Å, where the run that made its structure had 0.02. That run had no spin, and the single point has moments."]}}], "rates": {"about": "Rates are by transition-state theory, from each named method's energies on r²SCAN+rVV10's structures, with a value for each temperature. The spread is the range of the methods' logarithms. rev-vdW-DF2 and optB88-vdW are close kin, so their agreement shows little. Gases are ideal, with their translation, rigid rotation, symmetry number and spin. Calculated vibrations are r²SCAN+rVV10's harmonic ones, of the whole molecule and of the surface's light atoms that it engages. A small imaginary one counts as real, and any under 50 cm⁻¹ is raised to that. Estimated vibrations come from a rule of ours, which turns a gas's rigid motions into soft vibrations and is fitted to calculated ones, so their prefactors are only typical ones. On 919 calculated states, most of them outside that fit, it misses the free energy's thermal part by 12% on average (about 13-fold in a rate at 280 °C), and by far more with bulky ligands, so it's shifted to match a like calculated state where there is one. Every site is taken to cover 0.2 nm², to match the calculated one, to ignore its neighbours and to trap each molecule that strikes it while it's empty. Desorption follows from that by detailed balance. “At once” marks a constant over kT/h, about 10¹³ s⁻¹, where this theory fails and no spread is given. A reaction's rate is how fast an unreacted site is converted for good, if that were its only reaction. A product can fall back until its by-product leaves, or until a further step uses it up, which is assumed to take a second. Only the time that a site spends unreacted is counted, so a rate can exceed that step's. A layer's group that leaves as a molecule counts as lost only once it's in the gas. Tunnelling, other conformers and a weakly bound molecule's free gliding are left out, so the spread isn't the whole error. These are single steps on an ideal face, and not rates of growth.", "celsius": [150, 250, 350, 450], "reactions": [{"equation": "C₄H₉S* → C₄H₉* + S*", "note": "By r²SCAN+rVV10 at 150 °C its product mostly falls back, so its rate rests on the assumed further step, and would be higher if that is quicker, as when its parts move apart on the metal or one of them desorbs.", "vibrations": "calculated and estimated", "over_its_transition_state": {"log10_prefactor_per_second_at_250_C": 13.2, "arrhenius_activation_energy_eV_at_250_C": {"r²SCAN+rVV10": 0.64, "rev-vdW-DF2": 0.64, "optB88-vdW": 0.67}, "log10_rate_constant_per_second": {"r²SCAN+rVV10": [5.5, 7.0, 8.0, 8.7], "rev-vdW-DF2": [5.6, 7.0, 8.0, 8.7], "optB88-vdW": [5.1, 6.7, 7.7, 8.5], "spread": [0.5, 0.3, 0.3, 0.2]}}, "log10_reverse_rate_constant_per_second": {"r²SCAN+rVV10": [6.3, 7.7, 8.6, 9.3], "rev-vdW-DF2": [6.6, 7.9, 8.8, 9.5], "optB88-vdW": [5.9, 7.3, 8.3, 9.0], "spread": [0.7, 0.6, 0.5, 0.5]}, "log10_rate_of_first_reaching_its_product_per_site_per_second": {"r²SCAN+rVV10": [5.5, 7.0, 8.0, 8.7], "rev-vdW-DF2": [5.6, 7.0, 8.0, 8.7], "optB88-vdW": [5.1, 6.7, 7.7, 8.5], "spread": [0.5, 0.3, 0.3, 0.2]}, "log10_rate_per_site_per_second_if_it_were_the_only_reaction": {"r²SCAN+rVV10": [-0.8, -0.7, -0.6, -0.6], "rev-vdW-DF2": [-1.0, -0.9, -0.8, -0.7], "optB88-vdW": [-0.7, -0.6, -0.6, -0.6], "spread": [0.3, 0.3, 0.2, 0.1]}}, {"equation": "C₄H₉S* → C₄H₈ + SH*", "vibrations": "estimated", "over_its_transition_state": {"log10_prefactor_per_second_at_250_C": 13.2, "arrhenius_activation_energy_eV_at_250_C": {"r²SCAN+rVV10": 1.51, "rev-vdW-DF2": 1.48, "optB88-vdW": 1.48}, "log10_rate_constant_per_second": {"r²SCAN+rVV10": [-4.8, -1.4, 1.0, 2.6], "rev-vdW-DF2": [-4.4, -1.0, 1.2, 2.9], "optB88-vdW": [-4.5, -1.1, 1.2, 2.8], "spread": [0.4, 0.4, 0.2, 0.3]}}, "log10_reverse_rate_constant_per_second": {"r²SCAN+rVV10": [5.6, 7.1, 8.1, 8.9], "rev-vdW-DF2": [5.1, 6.7, 7.8, 8.6], "optB88-vdW": [4.2, 6.0, 7.2, 8.1], "spread": [1.4, 1.1, 0.9, 0.8]}, "desorption_of_its_by_product": {"log10_rate_constant_per_second": {"r²SCAN+rVV10": [12.5, "at once", "at once", "at once"], "rev-vdW-DF2": [12.9, "at once", "at once", "at once"], "optB88-vdW": [10.3, 11.7, 12.6, "at once"], "spread": [2.6, null, null, null]}}, "log10_rate_per_site_per_second_if_it_were_the_only_reaction": {"r²SCAN+rVV10": [-4.8, -1.4, 1.0, 2.6], "rev-vdW-DF2": [-4.4, -1.0, 1.2, 2.9], "optB88-vdW": [-4.5, -1.1, 1.2, 2.8], "spread": [0.4, 0.4, 0.2, 0.3]}}]}, "notes_on_the_results": {"doubts": ["The layer is crowded, in that its weakest molecule gains 1.0 eV less than a lone one in r²SCAN+rVV10. Any one molecule's loss can relieve that, so a fast loss may only thin the layer.", "In C₄H₉S* → C₄H₉* + S* nothing was followed to the gas. Its products lie where the path ended, which may be far above their lowest places. So the molecule may decompose nearly as fast as it crosses that top."]}, "run_times": ["r²SCAN+rVV10 relaxation, with the learned potential PET-MAD choosing the steps, 2 runs (214 to 226 atoms): 729 to 1,659 s each on 16 vCPUs (Intel Xeon).", "r²SCAN+rVV10 single point, with a search for lower electronic states, 8 runs (214 to 226 atoms): 3,037 to 9,509 s each on 16 vCPUs (Intel Xeon).", "search for the step's paths with the learned potential PET-MAD and D3(BJ), 2 runs (226 atoms): 4,199 to 6,941 s each on 32 vCPUs (AMD EPYC).", "r²SCAN+rVV10 search for saddles and their ends in the DFT code, with the learned potential PET-MAD choosing the steps, 2 runs (226 atoms): 9,065 to 11,433 s each on 16 vCPUs (Intel Xeon).", "rev-vdW-DF2 single point, with a search for lower electronic states (226 atoms): 2,129 s on 16 vCPUs (Intel Xeon).", "optB88-vdW single point, with a search for lower electronic states (226 atoms): 2,110 s on 16 vCPUs (Intel Xeon).", "RPBE single point, with a search for lower electronic states (226 atoms): 1,858 s on 16 vCPUs (Intel Xeon).", "rev-vdW-DF2 single points on 2 structures in the DFT code, with a search for lower electronic states (226 atoms): 3,064 s on 16 vCPUs (Intel Xeon).", "optB88-vdW single points on 2 structures in the DFT code, with a search for lower electronic states (226 atoms): 5,484 s on 16 vCPUs (Intel Xeon).", "RPBE single points on 2 structures in the DFT code, with a search for lower electronic states (226 atoms): 3,040 s on 16 vCPUs (Intel Xeon).", "r²SCAN+rVV10 relaxation of a molecule in the DFT code, with the learned potential PET-MAD choosing the steps (12 atoms): 31 s on 8 vCPUs (Intel Xeon).", "r²SCAN+rVV10 single point of a molecule in the DFT code, with a search for lower electronic states (12 atoms): 55 s on 8 vCPUs (Intel Xeon).", "rev-vdW-DF2 single point of a molecule in the DFT code, with a search for lower electronic states (12 atoms): 36 s on 8 vCPUs (Intel Xeon).", "optB88-vdW single point of a molecule in the DFT code, with a search for lower electronic states (12 atoms): 34 s on 8 vCPUs (Intel Xeon).", "RPBE single point of a molecule in the DFT code, with a search for lower electronic states (12 atoms): 22 s on 8 vCPUs (Intel Xeon).", "rev-vdW-DF2 single points on 3 structures in the DFT code, with a search for lower electronic states (226 atoms): 1,346 s on 32 vCPUs (AMD EPYC).", "optB88-vdW single points on 3 structures in the DFT code, with a search for lower electronic states (226 atoms): 1,818 s on 32 vCPUs (AMD EPYC).", "RPBE single points on 3 structures in the DFT code, with a search for lower electronic states (226 atoms): 1,673 s on 32 vCPUs (AMD EPYC).", "r²SCAN+rVV10 force constants by finite differences in the DFT code, 2 runs (226 atoms): 8,269 to 9,134 s each on 16 vCPUs (Intel Xeon)."]}